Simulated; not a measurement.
{"series": "Reductive elimination of H–F from MHF3, in the gas", "what_changes": "the central atom, M", "about": "These values are gathered from the members' own records, and the series may have further members that aren't given here. A pair of members is compared in the methods that have both. The methods disagree on it if two put it in opposite orders, each by more than any stated margin, and it's otherwise too close to tell if one is within that margin. Signs are counted likewise. A percentage is null where the mean size is within the margin. Agreement between methods doesn't show that they're right.", "quantities": [{"quantity": "the reaction's enthalpy at 298 K, in kJ/mol", "methods_and_checks": ["Single points, in Gaussian bases, on PBE0-D3(BJ) structures, with shared vibrational and spin–orbit terms. CCSD(T) is in a triple-zeta basis, with MP2's correction to quadruple zeta. A member may never have been made. The check that follows covers only the members that are marked as within it. On 16 measured enthalpies of reductive elimination (of H2, CH4, SiH4 or a halogen, mostly from groups 13 and 14), ωB97M-V is off by a mean of 11 kJ/mol (3.7%), and passes the marks that were set beforehand."], "members": [{"member": "TiHF3", "ωB97M-V": 277.5, "PBE0-D3(BJ)": 276.0, "r²SCAN-D4": 318.8, "ωB97M(2)": 288.9, "CCSD(T)": 296.0}, {"member": "MoHF3", "note": "In ωB97M-V, the saddle is a mixture of spins (⟨S²⟩ is 2.30, against 2.00 for a pure triplet), and its energy isn't corrected for that. Its own record has more doubts.", "ωB97M-V": 208.8, "PBE0-D3(BJ)": 201.6, "r²SCAN-D4": 226.6, "ωB97M(2)": 206.9, "CCSD(T)": 198.3}, {"member": "WHF3", "note": "WF2 has a degenerate ground state, whose spin–orbit lowering (about 15 kJ/mol to first order) is treated only roughly, and may be missed in part or wholly. Every method shares that error. The methods disagree on the spin of WF2: the quintet is lower in r²SCAN-D4. Every value is for the triplet. The methods disagree on the spin of WF2: the broken-symmetry singlet (a mixture of spins, with ⟨S²⟩ = 1.00 in ωB97M-V) is lower in r²SCAN-D4. Every value is for the triplet.", "ωB97M-V": 233.0, "PBE0-D3(BJ)": 260.1, "r²SCAN-D4": 296.0, "ωB97M(2)": 233.3, "CCSD(T)": 230.0}], "agreement": {"margin": 4.0, "all methods": {"on_each_member's_sign": {"agree": 3, "disagree": 0}, "on_each_pair's_order": {"agree": 3, "disagree": 0}}, "PBE0-D3(BJ) against ωB97M-V": {"on_each_member's_sign": {"agree": 3, "disagree": 0}, "on_each_pair's_order": {"agree": 3, "disagree": 0}, "mean_difference": 6.13, "mean_absolute_difference_as_percent_of_the_mean_size": 5.0, "mean_absolute_difference_in_changes_between_members_as_percent_of_their_mean_size": 49.9}, "r²SCAN-D4 against ωB97M-V": {"on_each_member's_sign": {"agree": 3, "disagree": 0}, "on_each_pair's_order": {"agree": 3, "disagree": 0}, "mean_difference": 40.7, "mean_absolute_difference_as_percent_of_the_mean_size": 17.0, "mean_absolute_difference_in_changes_between_members_as_percent_of_their_mean_size": 65.8}, "ωB97M(2) against ωB97M-V": {"on_each_member's_sign": {"agree": 3, "disagree": 0}, "on_each_pair's_order": {"agree": 3, "disagree": 0}, "mean_difference": 3.27, "mean_absolute_difference_as_percent_of_the_mean_size": 1.9, "mean_absolute_difference_in_changes_between_members_as_percent_of_their_mean_size": 19.4}, "CCSD(T) against ωB97M-V": {"on_each_member's_sign": {"agree": 3, "disagree": 0}, "on_each_pair's_order": {"agree": 3, "disagree": 0}, "mean_difference": 1.67, "mean_absolute_difference_as_percent_of_the_mean_size": 4.4, "mean_absolute_difference_in_changes_between_members_as_percent_of_their_mean_size": 42.2}}}, {"quantity": "the saddle point's enthalpy over the separate reactants at 298 K, in kJ/mol", "methods_and_checks": ["Single points, in Gaussian bases, on PBE0-D3(BJ) structures, with shared vibrational and spin–orbit terms. CCSD(T) is in a triple-zeta basis, with MP2's correction to quadruple zeta. A member may never have been made. The check that follows covers only the members that are marked as within it. A check on 9 measured activation energies (of β-hydride elimination from alkyls of B, Al and Ga, and of the decay of SiH4, Si2H6 and GeH4) missed its marks, as only 5 gave a saddle in PBE0. With ωB97M-V added for such saddles, 9 of the same cases give one, and ωB97M-V is off by a mean of 10 kJ/mol (6.3%), and most on Si2H6, whose saddle lies under its products. Its changes between like molecules are 83% off, and too few are clear for a verdict."], "members": [{"member": "MoHF3", "note": "The saddle is a triplet, and leads to products of that spin or to their complex. Reaching the quintet product needs a change of spin, and a saddle in that spin may lie lower. In ωB97M-V, the saddle is a mixture of spins (⟨S²⟩ is 2.30, against 2.00 for a pure triplet), and its energy isn't corrected for that. CCSD(T) is unsure for the saddle, whose T1 diagnostic is 0.041.", "ωB97M-V": 270.6, "PBE0-D3(BJ)": 273.4, "r²SCAN-D4": 288.2, "ωB97M(2)": 278.9, "CCSD(T)": 278.5}, {"member": "WHF3", "note": "WF2 has a degenerate ground state, whose spin–orbit lowering (about 15 kJ/mol to first order) is treated only roughly, and may be missed in part or wholly. Every method shares that error. Its own record has more doubts.", "ωB97M-V": 277.3, "PBE0-D3(BJ)": 274.8, "r²SCAN-D4": 273.4, "ωB97M(2)": 275.5, "CCSD(T)": 274.9}], "agreement": {"margin": 4.0, "all methods": {"on_each_member's_sign": {"agree": 2, "disagree": 0}, "on_each_pair's_order": {"agree": 0, "disagree": 1}}, "PBE0-D3(BJ) against ωB97M-V": {"on_each_member's_sign": {"agree": 2, "disagree": 0}, "on_each_pair's_order": {"agree": 0, "disagree": 0, "too_close_to_tell": 1}, "mean_difference": 0.15, "mean_absolute_difference_as_percent_of_the_mean_size": 1.0, "mean_absolute_difference_in_changes_between_members_as_percent_of_their_mean_size": 79.1}, "r²SCAN-D4 against ωB97M-V": {"on_each_member's_sign": {"agree": 2, "disagree": 0}, "on_each_pair's_order": {"agree": 0, "disagree": 1}, "mean_difference": 6.85, "mean_absolute_difference_as_percent_of_the_mean_size": 3.9, "mean_absolute_difference_in_changes_between_members_as_percent_of_their_mean_size": 320.9}, "ωB97M(2) against ωB97M-V": {"on_each_member's_sign": {"agree": 2, "disagree": 0}, "on_each_pair's_order": {"agree": 0, "disagree": 0, "too_close_to_tell": 1}, "mean_difference": 3.25, "mean_absolute_difference_as_percent_of_the_mean_size": 1.8, "mean_absolute_difference_in_changes_between_members_as_percent_of_their_mean_size": 150.7}, "CCSD(T) against ωB97M-V": {"on_each_member's_sign": {"agree": 2, "disagree": 0}, "on_each_pair's_order": {"agree": 0, "disagree": 0, "too_close_to_tell": 1}, "mean_difference": 2.75, "mean_absolute_difference_as_percent_of_the_mean_size": 1.9, "mean_absolute_difference_in_changes_between_members_as_percent_of_their_mean_size": 153.7}}}]}